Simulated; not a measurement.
{"formula": "Sc5Se4", "space_group": "I4/m", "property": "orbital make-up of the electronic states", "method": {"name": "r²SCAN, with Löwdin's projections of the states", "program": "our DFT code", "known_error": "In our tests on 61 crystals, our DFT code and VASP agreed within 0.05 eV on a centre and 1 point on a share nine times in ten, but another choice of orbitals often changes a share by 10 to 60% of itself, and typically moves a centre by 0.1 eV, or by 0.3 for an early metal's d and 0.7 for a metal's p."}, "notes": ["Our DFT code projects the states on free atoms' orbitals, made orthogonal by Löwdin's method, and our own script averages over energy, so counts and shares are approximate.", "A shell's centre is the mean energy of the middle 80% of its filled states, over all its element's atoms, and its marks are the means around their 10% and 90% points. Its count includes its share of the bonds, so a formally empty shell has one too.", "Energies are from the Fermi level, and states are counted down to −17 eV. A shell may have gaps between its marks, so its centre is a mean and needn't be a level. Weight in a distant band can pull a mark far out, and the centre too.", "Densities of states are of both spins, and are converged to about 5%, except beside narrow peaks and in dips. Those at the Fermi level are averaged over about 0.1 eV, so beside a steep edge they take in its tail.", "The rest of the states lies in shells that aren't named, such as most elements' outer s, or in no orbital, as between the atoms. Most metals' empty p shells aren't projected on, so their neighbours' counts and shares take in part of that weight.", "The d shell of Sc is wide enough to take in part of the neighbours' states, so its weight in the filled states and at the Fermi level can be too high.", "These states are calculated without spin–orbit coupling, which would split Se 4p."], "caution": "The crystal's structure or ground state is in some doubt; see the notes after the results.", "structure": {"cell": {"a": 10.538, "c": 3.765}, "sites": [["Sc", "2a", 0, 0, 0], ["Sc", "8h", 0.2894, 0.3875, 0], ["Se", "8h", 0.0769, 0.2489, 0]], "relaxed_in": "r²SCAN", "starting_structure": "a calculated one from the Alexandria database"}, "values": {"filled_shells": {"Sc 3d": {"electrons_per_atom": 2.0, "centre_eV": -2.28, "lower_mark_eV": -7.5, "upper_mark_eV": -0.2}, "Se 4p": {"electrons_per_atom": 4.7, "centre_eV": -4.84, "lower_mark_eV": -6.1, "upper_mark_eV": -3.9}}, "states_at_the_fermi_level_per_eV_per_atom": 0.67, "mean_states_per_eV_per_atom_in_ranges_from_the_fermi_level": {"−1.5 to 0 eV": 0.47, "−0.3 to 0 eV": 0.91, "0 to 0.3 eV": 0.66, "0 to 1.5 eV": 0.86}, "shares_at_the_fermi_level_percent": {"Sc 3d": 89, "Se 4p": 4, "the rest": 7}, "states_at_the_fermi_level_per_eV_per_atom_of_its_element": {"Sc 3d": 1.08, "Se 4p": 0.061}}, "ground_state": {"method": "r²SCAN", "program": "our DFT code", "energy_above_hull_meV_per_atom": 121, "magnetic_order": "antiferromagnetic", "kind_of_order_is_decided_in_this_method": false}, "notes_on_the_results": {"notes": ["Within 1.5 eV of the Fermi level the density of states, per eV and atom and averaged over about 0.1 eV, is highest (1.06) at +1.20 eV. Within 1.5 eV of the Fermi level it is lowest (0.15) at −0.90 eV.", "The remaining notes are on the crystal's structure and ground state.", "The magnetic order is undecided, since the lowest states are too close to rank with confidence. Only some starts reach its moments, and DFT often gives such a metal moments that the real one lacks, so this one's may not be real."]}, "run_times": {"this_property": ["Our DFT code, r²SCAN single point with density of states (18 atoms, 160 k-points, 882-point k-mesh for the density of states, spin-polarised): 89 s on 16 vCPUs (AMD EPYC)."]}}